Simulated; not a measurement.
{"formula": "TlTaS3", "space_group": "Pnma", "property": "point defect", "of": {"defect": "Tl on S's site", "site": ["S", "4c", 0.3082, 0.25, 0.5]}, "method": {"name": "HSE06 supercell at one k-point, with the atoms held where r²SCAN left them after a search in PBEsol, and corrected for its size", "program": "VASP 6.6.1, with our DFT code for the band gap and the permittivities, and pydefect 0.10.1 for the correction"}, "notes": ["VASP then ran HSE06 on four of the defect's structures and on the perfect cell, with the atoms held. Those are the states that were stable in r²SCAN or might become so, and the hybrid hasn't tested any other charge. The valence-band top is the perfect cell's highest level, moved by r²SCAN's step from its k-point to the true top, and the gap of 1.1 eV is HSE06's by our DFT code. These values leave out spin–orbit coupling, which hardly changes the ground state's gap."], "caution": "Some of these results are doubtful; see the notes after them.", "structure": {"cell": {"a": 9.34, "b": 3.519, "c": 14.456}, "sites": [["Tl", "4c", 0.0253, 0.25, 0.1726], ["Ta", "4c", 0.3389, 0.25, 0.9305], ["S", "4c", 0.2461, 0.25, 0.7875], ["S", "4c", 0.3082, 0.25, 0.5], ["S", "4c", 0.479, 0.25, 0.0982]], "relaxed_in": "r²SCAN", "starting_structure": "a measured one from the Crystallography Open Database"}, "values": {"host_band_gap_eV": 1.09, "further_charges_may_be_stable": true}, "ground_state": {"method": "r²SCAN", "program": "our DFT code", "energy_above_hull_meV_per_atom": 0, "magnetic_order": "none"}, "notes_on_the_results": {"notes": ["Charges from +3 to −3 were calculated, in a supercell of 60 atoms whose images lie 10.0 Å apart. There, at one mean-value k-point, away from Γ, VASP relaxed 22 defect structures with PBEsol, and then, with r²SCAN, the best at each charge that the defect held. A relaxation stops, often at its first step in the second functional, once it is predicted to gain under 4 meV more in the first or 8 meV in the second, and that gain is counted. One that runs out of steps may have up to 50 meV left. The size correction (after Kumagai and Oba) uses a static permittivity of 20 to over 200 by axis. Of three sites it is on the one that is lowest at a charge of −3, by 0.04 and 0.13 eV in PBEsol. Its other charges were started only there, and on another site its levels may differ.", "A carrier that is widely spread in r²SCAN isn't shown to be localised in the hybrid. In so small a cell its exchange with itself and the size correction then make its level too deep, so that isn't settled.", "As the Fermi level rises through the gap, the defect's charge seems to go from +3 to +2, then +1, then 0. (+3/+2) lies 0.64 eV above the valence-band top and 0.46 eV below the conduction-band bottom. (+2/+1) isn't settled, and came out 0.98 eV above the valence-band top and 0.11 eV below the conduction-band bottom. (+1/0) isn't settled: at a charge of 0, not every starting structure settled in the search for a distortion that traps its electron. It isn't known whether the defect can turn negative.", "Counting from the valence-band top, the study from r²SCAN's energies, in the same gap, has (+3/+2) at 0.64 eV; (+2/+1) not settled; (+1/0) not settled. Not all of that study's levels are settled.", "At a charge of +1, it has 7 S at 3.15 to 3.73 Å, 3 Tl at 3.22 to 3.74 Å and 2 Ta at 3.31 Å, where S had 2 Ta at 2.45 Å, 3 Tl at 3.22 to 3.43 Å and 3 S at 3.39 to 3.52 Å, and lies 0.7 Å off the site. At a charge of +2, with one unpaired electron and 91% of the atoms' spin on three Ta, it has 3 Tl at 3.21 to 3.69 Å, 6 S at 3.23 to 3.68 Å and 2 Ta at 3.36 Å, where S had 2 Ta at 2.45 Å, 3 Tl at 3.22 to 3.43 Å and 2 S at 3.52 Å, and lies 0.8 Å off the site, and one Tl atom has moved 0.7 Å away from the defect's site. At a charge of +3, it has 6 S at 3.18 to 3.66 Å, 3 Tl at 3.22 to 3.65 Å and 2 Ta at 3.43 Å, where S had 2 Ta at 2.45 Å, 3 Tl at 3.22 to 3.43 Å and 2 S at 3.52 Å, and lies 0.8 Å off the site, and one Tl atom has moved 0.7 Å away from the defect's site.", "These further numbers aren't settled. By HSE06's own states, at +3, +2, +1 and 0, (+1/0) lies 0.16 eV inside the conduction band.", "No charge more positive than +3 was calculated, though it may reach one, so a level may be missing. Only the nearest neighbours are listed, so longer bonds may be left out.", "The study in r²SCAN has these doubts, which the hybrid hasn't tested. A separate search, for the crystal's doping limits, found this defect lower, with a formation energy at the valence-band top of −2.01 eV at a charge of +3, though perhaps on another site. So a stable charge or a level may be missing or wrong here.", "The remaining notes are on the crystal's structure and ground state.", "Without spin–orbit coupling, a narrow gap in r²SCAN of a compound of Sb, Te, Hg or Tl can be too wide as well as too narrow."], "on_the_method": {"known_error": "This sort of defect wasn't checked systematically, but donors' levels deeper than 0.1 eV were 0.3 eV from measured ones on average, and anion vacancies' 0.5 eV."}}, "run_times": {"this_property": ["Our DFT code, r²SCAN single point (20 atoms, 20 k-points): 9 s on 4 vCPUs (AMD EPYC).", "Our DFT code, r²SCAN single point (20 atoms, 84 k-points): 19 s on 4 vCPUs (AMD EPYC).", "Our DFT code, HSE06 single point with band energies (20 atoms, 32 k-points, bands at 3 k-points): 2.1 min on 32 vCPUs (AMD EPYC).", "Our DFT code, HSE06 single point (20 atoms, 32 k-points): 93 s on 32 vCPUs (AMD EPYC).", "Our DFT code, r²SCAN single point with band energies (20 atoms, 48 k-points, bands at 4 k-points): 17 s on 4 vCPUs (AMD EPYC).", "Our DFT code, r²SCAN DFPT Γ-point phonons, permittivity and Born charges with their ground state (20 atoms, 84 k-points, 384-point k-mesh for the density and further k-points of its own for the field's response): 4.6 min on 16 vCPUs (AMD EPYC).", "Our DFT code, r²SCAN DFPT Γ-point phonons with their ground state (20 atoms, 330 k-points): 4.2 min on 16 vCPUs (AMD EPYC).", "pydefect, finite-size charge corrections, 26 runs: 3 to 5 s each on 4 vCPUs (AMD EPYC), summing to 95 s.", "Its runs, timed or not, include those on the perfect crystal, and the semilocal search for the defect's structures."]}}